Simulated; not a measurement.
{"formula": "K2PdPtO4", "space_group": "Amm2", "property": "orbital make-up of the electronic states", "method": {"name": "r²SCAN, with Löwdin's projections of the states", "program": "our DFT code", "known_error": "In our tests on 61 crystals, our DFT code and VASP agreed within 0.05 eV on a centre and 1 point on a share nine times in ten, but another choice of orbitals often changes a share by 10 to 60% of itself, and typically moves a centre by 0.1 eV, or by 0.3 for an early metal's d and 0.7 for a metal's p."}, "notes": ["Our DFT code projects the states on free atoms' orbitals, made orthogonal by Löwdin's method, and our own script averages over energy, so counts and shares are approximate.", "A shell's centre is the mean energy of the middle 80% of its filled states, over all its element's atoms, and its marks are the means around their 10% and 90% points. Its count includes its share of the bonds, so a formally empty shell has one too.", "What a shell has below the lowest energy that is counted, as in the 2s bands of N, O and F, is left out, so its count can be short.", "Energies are from the valence-band top, and states are counted down to −12 eV, or −17 for K 3p. A shell may have gaps between its marks, so its centre is a mean and needn't be a level. Weight in a distant band can pull a mark far out, and the centre too.", "The shares of the highest filled and the lowest empty state are means over any states that are degenerate with them. Those within 0.3 eV can differ, since a flatter band nearby can outweigh that state.", "The rest of the states lies in shells that aren't named, such as most elements' outer s, or in no orbital, as between the atoms. Most metals' empty p shells aren't projected on, so their neighbours' counts and shares take in part of that weight.", "These states are calculated without spin–orbit coupling, which would split Pt 5d.", "The remaining notes are on the crystal's structure and ground state.", "The magnetic orders were compared without spin–orbit coupling, which is strong on Pt, and can change which is lowest.", "r²SCAN can choose the wrong magnetic order, or give one to a crystal that really has none."], "caution": "The crystal's structure or ground state is in some doubt; see the notes after the results.", "values": {"filled_shells": {"K 3p": {"electrons_per_atom": 6.0, "centre_eV": -12.81, "lower_mark_eV": -12.9, "upper_mark_eV": -12.7}, "Pd 4d": {"electrons_per_atom": 8.4, "centre_eV": -2.41, "lower_mark_eV": -5.6, "upper_mark_eV": -0.5}, "Pt 5d": {"electrons_per_atom": 7.8, "centre_eV": -3.25, "lower_mark_eV": -6.3, "upper_mark_eV": -0.4}, "O 2p": {"electrons_per_atom": 4.9, "centre_eV": -3.4, "lower_mark_eV": -6.0, "upper_mark_eV": -0.6}}, "shares_within_0.3_eV_of_the_valence_band_top_percent": {"O 2p": 46, "Pt 5d": 30, "Pd 4d": 18, "the rest": 5}, "shares_within_0.3_eV_of_the_conduction_band_bottom_percent": {"O 2p": 54, "Pt 5d": 31, "Pd 4d": 11, "the rest": 3}, "shares_of_the_highest_filled_state_percent": {"Pt 5d": 45, "O 2p": 43, "Pd 4d": 6, "the rest": 6}, "shares_of_the_lowest_empty_state_percent": {"O 2p": 53, "Pt 5d": 31, "Pd 4d": 12, "the rest": 4}}, "structure": {"cell": {"a": 5.959, "b": 4.318, "c": 11.785}, "sites": [["K", "2a", 0, 0, 0], ["K", "2b", 0.5, 0, 0.4069], ["Pd", "2a", 0, 0, 0.7052], ["Pt", "2b", 0.5, 0, 0.6999], ["O", "4c", 0.2484, 0, 0.5935], ["O", "4c", 0.259, 0, 0.8117]], "relaxed_in": "r²SCAN", "starting_structure": "a calculated one from the Open Quantum Materials Database"}, "ground_state": {"method": "r²SCAN", "program": "our DFT code", "energy_above_hull_meV_per_atom": 54, "magnetic_order": "antiferromagnetic"}, "notes_on_the_results": {"notes": ["The highest energy at which K 3p holds most of the states is −12.64 eV, and the next band begins 5.95 eV above that.", "The remaining notes are on the crystal's structure and ground state.", "Without a U, the gap in r²SCAN of a compound with moments on an open d shell can be several times too narrow."]}, "run_times": {"this_property": ["Our DFT code, r²SCAN single point with density of states (16 atoms, 5×5×5 k-mesh, 810-point k-mesh for the density of states, spin-polarised): 2.9 min on 16 vCPUs (Intel Xeon)."]}}